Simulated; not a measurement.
{"formula": "VSi2", "space_group": "P6_222", "property": "magnetic ground state among collinear orders", "method": {"name": "r²SCAN", "program": "dft", "known_error": "On metals of V to Ni other than oxides and halides in our tests, it told rightly whether a magnet has a net moment or is an antiferromagnet in 82 of 96, made strong magnets' net moments 14% too large on average, and gave moments to 13 of 22 that have no magnetic order."}, "notes": ["The moments are spins alone, and a site's is that within a sphere whose radius is about 0.4 of its atom's shortest bond.", "The polarisation is averaged over about 0.1 eV.", "Moments that are too large can reverse the polarisation's sign, as they do in iron.", "In our tests r²SCAN made most magnetic metals' net moments too large, a few by over half. A weak moment can be several times too large, and even a large one may not be real."], "caution": "Some of these results are doubtful; see the notes after them.", "structure": {"cell": {"a": 4.53, "c": 6.325}, "sites": [["V", "3c", 0.5, 0, 0], ["Si", "6i", 0.1626, 0.3252, 0]], "relaxed_in": "r²SCAN", "starting_structure": "a calculated one from the Materials Project"}, "values": {"magnetic_order": "ferromagnetic", "kind_of_order_is_decided_in_this_method": false, "net_moment_μB_per_formula_unit": 0.19, "magnetisation_T": 0.06, "site_moments_μB": {"V": 0.18}, "spin_polarisation_at_fermi_level_percent": 16, "list_of_orders": [{"order": "parallel spins", "energy_meV_per_magnetic_atom": 0}, {"order": "no moments", "energy_meV_per_magnetic_atom": 0.6}]}, "ground_state": {"method": "r²SCAN", "program": "dft", "energy_above_hull_meV_per_atom": 0}, "notes_on_the_results": {"notes": ["By their coarse meshes of k-points, the list's energies can be several meV off.", "The magnetic order is undecided, since the lowest states are too close to rank with confidence. The values are for one of them. DFT often gives a metal weak moments that the real one lacks, so this one's may not be real.", "This is the lowest state found from seven collinear starts. The list's distances and energies, per V, are from rougher runs with fewer k-points, on the structure relaxed from parallel spins. With the full k-points, and relaxed only where that promised a gain, the best other state lies 1.1 meV per V higher."]}}